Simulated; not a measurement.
{"formula": "TiO2", "space_group": "I4_1/amd", "property": "relaxed structure and ground state", "method": {"name": "vdW-DF-cx", "program": "VASP 6.6.1", "in_general": "The crystal is relaxed with density functional theory in VASP, a plane-wave PAW code, using vdW-DF-cx, a nonlocal van der Waals functional, with spin. DFT starts from a learned potential's guess (PET-MAD or PET-OMat) where that lies near the starting structure, and from the starting structure too where the guess goes far. A few collinear magnetic orders are tried wherever a moment survives, and the relaxation keeps the starting symmetry unless such an order lowers it. All this is at 0 K, for perfectly ordered crystals, without zero-point energy, spin–orbit coupling or a Hubbard U. VASP gives the energies, forces and stresses, and our own optimiser moves the atoms and the cell, with the stress corrected for the finite cutoff."}, "structure": {"origin_choice": 2, "cell": {"a": 3.788, "c": 9.5}, "sites": [["Ti", "4a", 0, 0.75, 0.125], ["O", "8e", 0, 0.25, 0.0838]], "relaxed_in": "vdW-DF-cx", "starting_structure": "a measured one from the Crystallography Open Database", "before_relaxation": {"space_group": "I4_1/amd", "origin_choice": 2, "cell": {"a": 3.785, "c": 9.52}, "sites": [["Ti", "4a", 0, 0.75, 0.125], ["O", "8e", 0, 0.25, 0.0852]]}}, "values": {"volume_Å3_per_atom": 11.36, "density_g_per_cm3": 3.89, "formation_energy_eV_per_atom": -3.173, "band_gap_eV": 2.06, "least_direct_gap_eV": 2.43, "magnetic_order": "none"}, "measured": ["Measured at 298 K: a = 3.785 Å and c = 9.520 Å (Rezaee et al., CrystEngComm, 2011; COD 7206075). The relaxed volume is 0.1% smaller. In the measured cell, the relaxed fractional coordinates put every atom within 0.02 Å of its measured place."], "notes_on_the_results": {"notes": ["Relaxed TiO₂: space group I4_1/amd, 6 atoms in the primitive cell, 11.36 Å³ per atom, 3.89 g/cm³", "Neighbours: Ti has 6 O (4 at 1.93 and 2 at 1.98 Å) [TiO₆ octahedron, angles 78 to 102°]. O has 3 Ti (2 at 1.93 and 1 at 1.98 Å). The shortest Ti–Ti distance is 3.04 Å.", "Formation energy: −3.173 eV per atom, from ω-Ti (space group P6/mmm; vdW-DF-cx puts this form 14 meV per atom lower than hcp Ti) and O₂ molecules.", "Magnetism: no moments survive from a start with parallel spins.", "Band gap (vdW-DF-cx): 2.06 eV, indirect, from a point near k = (0.44, 0.44, 0) to Γ. The least direct gap is 2.43 eV, at a point near k = (0, 0, 0.56). Here k is in the reciprocal axes of the conventional cell."]}, "run_times": {"this_calculation": ["VASP, vdW-DF-cx single point, 2 runs (6 atoms): 36 s (75 k-points, spin-polarised, light settings) and 45 s (288 k-points) on 16 vCPUs (AMD EPYC).", "The learned potential PET-OMat, finite-difference Hessian to precondition DFT's relaxation (6 atoms): 7 s on 4 vCPUs (Intel Xeon).", "VASP, vdW-DF-cx relaxation (6 atoms, 75 k-points, 3 steps): 50 s on 16 vCPUs (AMD EPYC).", "VASP, vdW-DF-cx single point with band energies (6 atoms, 147 k-points, bands at 115 k-points): 39 s on 16 vCPUs (AMD EPYC).", "Together these used 46 vCPU-minutes."]}}